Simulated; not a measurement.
{"formula": "Sr4RhTaO8", "space_group": "Cmmm", "property": "point defect", "of": {"defect": "Sr on Rh's site"}, "method": {"name": "HSE06 supercell at one k-point, with the atoms held where r²SCAN left them after a search in PBEsol, and corrected for its size", "program": "VASP 6.6.1, with our DFT code for the band gap and the permittivities, and pydefect 0.10.1 for the correction"}, "notes": ["Charges from +1 to −1 were calculated, in a supercell of 84 atoms whose images lie 11.1 Å apart. There, at one mean-value k-point, away from Γ, VASP relaxed ten defect structures with PBEsol, and then, with r²SCAN, the best at each charge that the defect held. A relaxation stops, often at its first step in the second functional, once it is predicted to gain under 4 meV more in the first or 8 meV in the second, and that gain is counted. One that runs out of steps may have up to 50 meV left. The size correction (after Kumagai and Oba) uses a static permittivity of 13 to 21 by axis.", "Only the nearest neighbours are listed, so longer bonds may be left out.", "In such a compound of Rh and Ta, HSE06's gap may be too wide as well as too narrow, and the levels' depths err with it.", "The remaining notes are on the crystal's structure and ground state.", "In our tests on compounds of Rh, Ir, Pd, Pt or Au with oxygen or a halogen, the gap in r²SCAN was typically 30 to 50% narrower than HSE06's, which may itself be too wide."], "caution": "Some of these results are doubtful; see the notes after them.", "values": {"host_band_gap_eV": 3.5, "stable_charges": [0, -1], "further_charges_may_be_stable": true, "transition_levels": [{"charges": "0/-1", "above_valence_band_eV": null, "below_conduction_band_eV": null}]}, "structure": {"cell": {"a": 5.574, "b": 12.697, "c": 5.568}, "sites": [["Sr", "4i", 0, 0.3524, 0], ["Sr", "4j", 0, 0.1453, 0.5], ["Rh", "2a", 0, 0, 0], ["Ta", "2c", 0.5, 0, 0.5], ["O", "4i", 0, 0.1642, 0], ["O", "4j", 0, 0.34, 0.5], ["O", "8o", 0.2529, 0, 0.2539]], "relaxed_in": "r²SCAN", "starting_structure": "a guess, made by putting other elements into another crystal's structure, and relaxing or resizing it with learned potentials"}, "ground_state": {"method": "r²SCAN", "program": "our DFT code", "energy_above_hull_meV_per_atom": 0, "magnetic_order": "none"}, "notes_on_the_results": {"notes": ["VASP then ran HSE06 on two of the defect's structures and on the perfect cell, with the atoms held. Those are the states that were stable in r²SCAN or might become so, and the hybrid hasn't tested any other charge. The valence-band top is the perfect cell's highest level, moved by r²SCAN's step from its k-point to the true top, and the gap of 3.5 eV is HSE06's by our DFT code. These values leave out spin–orbit coupling, which hardly changes the ground state's gap.", "As the Fermi level rises through the gap, the defect's charge goes from 0 to −1. (0/−1) isn't settled: at a charge of 0, not every starting structure settled in the search for a distortion that traps its hole. It isn't known whether the defect can turn positive.", "Counting from the valence-band top, the study from r²SCAN's energies, in the same gap, has (0/−1) not settled.", "At a charge of −1, it has 6 O at 2.23 to 2.37 Å, where Rh had 6 O at 2.00 to 2.09 Å.", "In HSE06 some of the charge is in a band at a charge of 0, so that state is left out.", "These further numbers aren't settled. A state at a charge of 0 isn't counted, since some of the charge is in a band. If it is counted, then by HSE06's own states, at 0 and −1, (0/−1) lies 0.19 eV above the valence-band top. The energy of so spread a hole depends on the cell. At its one k-point, the perfect crystal's highest filled level lies 0.05 eV below the valence-band top, and the hole gains up to 0.11 eV by exchange with itself."], "on_the_method": {"known_error": "This sort of defect wasn't checked systematically, but donors' levels deeper than 0.1 eV were 0.3 eV from measured ones on average, and anion vacancies' 0.5 eV."}}, "run_times": {"this_property": ["Our DFT code, r²SCAN single point (14 atoms, 48 k-points): 13 s on 4 vCPUs (Intel Xeon).", "Our DFT code, HSE06 single point with band energies (14 atoms, 48 k-points, bands at 3 k-points): 2.2 min on 16 vCPUs (Intel Xeon).", "Our DFT code, r²SCAN single point with band energies (14 atoms, 162 k-points, bands at 4 k-points): 22 s on 4 vCPUs (Intel Xeon).", "Our DFT code, r²SCAN DFPT Γ-point phonons, permittivity and Born charges with their ground state (14 atoms, 96 k-points, further k-points of its own for the field's response): 52 s on 16 vCPUs (AMD EPYC).", "pydefect, finite-size charge corrections, 19 runs: 2 to 4 s each on 4 vCPUs (Intel Xeon), summing to 45 s.", "Its runs, timed or not, include those on the perfect crystal, and the semilocal search for the defect's structures."]}}